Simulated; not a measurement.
{"series": "Permittivity and gap: rutile TiO₂, as a (110) film strained towards the lattice of IrO₂", "what_changes": "the share of the misfit", "about": "These values are gathered from the members' own records, and the series may have further members that aren't given here. A pair of members is compared in the methods that have both. The methods disagree on it if two put it in opposite orders, each by more than any stated margin, and it's otherwise too close to tell if one is within that margin. Signs are counted likewise. A percentage is null where the mean size is within the margin. Agreement between methods doesn't show that they're right.", "quantities": [{"quantity": "1000 over the static permittivity normal to the film", "methods_and_checks": ["DFT in VASP at 0 K, in small ordered cells, from structures that the learned potential PET-MAD proposed. Each functional has its own relaxations. A ferroelectric cell's permittivity is that of one frozen domain. So a dopant or strain that makes it more polar can lower it here, and yet raise it at room temperature, by bringing the Curie point nearer. No such permittivity has a check against measurements. Of the checks against measurements that bear on such cells, r²SCAN+rVV10 passed 1 and missed 3, as the members' records say. Undoped rutile TiO₂ is much too soft here. Its permittivity in r²SCAN+rVV10 is about 270 along a and 440 along c, against a measured 90 and 167 at room temperature, and 115 and 251 at 4 K (Samara and Peercy). So it probably turns polar too readily with strain or dopants. In PBEsol even the stress-free crystal distorts, by its vibration at (½, ½, ¼), which the real one doesn't."]}, {"quantity": "1000 over the mean static permittivity"}, {"quantity": "the permittivity between fields of ±1 MV/cm normal to the film", "methods_and_checks": ["DFT in VASP at 0 K, in small ordered cells, from structures that the learned potential PET-MAD proposed. Each functional has its own relaxations. Of the checks against measurements that bear on such cells, r²SCAN+rVV10 passed none and missed 1, as the members' records say."], "agreement": {"margin": 6.0, "all methods": {"on_each_pair's_order": {"agree": 5, "disagree": 1}}}}, {"quantity": "the gap, in eV", "methods_and_checks": ["DFT in VASP at 0 K, in small ordered cells, from structures that the learned potential PET-MAD proposed. Each functional has its own relaxations, but for the hybrids and any G₀W₀, which are on the r²SCAN+rVV10 structures. Of the checks against measurements that bear on such cells, HSE06 passed 1 and missed none, as the members' records say."], "agreement": {"margin": 0.02, "all methods": {"on_each_pair's_order": {"agree": 5, "disagree": 1}}}}]}